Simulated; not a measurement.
{"material": "Fm-3m Ir(111) on P-6m2 LiPd(0001)", "family": "joints between two conductors", "design": {"substrate": "LiPd", "film": "Ir", "fit": 1}, "method": "One abrupt interface between two stoichiometric slabs in vacuum, at 0 K, with the film strained to the substrate. Indices are on the axes of each space group's standard setting. Each crystal was relaxed beforehand in r²SCAN+rVV10 in VASP. The learned potential PET-MAD ranked its faces and endings, and with D3 chose the arrangement, and but for magnetic metals and some other magnets set the film's thinning and inner displacements and each slab's far face, which DFT holds as they are. r²SCAN+rVV10 in our DFT code (PAW, 480 eV, dipole correction) relaxed up to 6 Å on each side of the interface, and the same atoms of each slab alone, for up to three pairs of endings. The values are those of the pair with the highest work of separation less the cost of its two cuts, which is the potential's less what the bare slabs gain in DFT.", "check_against_measurements": {"summary": "The works were compared with published values for 30 pairs. The 6 pairs of solid elements, whose values rest on estimated surface energies, were 0.27 J/m² off (root mean square), but the 24 of a metal on a carbide, nitride or boride, mostly measured as liquid drops and then raised by 28% (the median by which the solid metals' calculated surface energies exceed their liquids' measured surface tensions), were 1.3 J/m² too high on average, and their differences hardly beat predicting none (1.15 against 1.26 J/m²). The work functions of 41 faces, nearly all of elements, were 0.31 eV off, and 0.11 eV too low on average. Works between other compounds, and the distance, are unchecked. About a fifth of the library was added after this comparison: most of its magnets, ordered alloys and semimetals, every crystal of over 24 atoms, and those with Pr, Nd or a noble gas.", "properties": {"work of separation": {"bar": "missed, with an error in a change of 1.18 J/m², against a bar of 0.45 and 1.44 for predicting no change", "least_change_taken_as_resolved": "1.45 J/m²"}, "contact potential": {"bar": "missed, with an error in a change of 0.41 eV, against a bar of 0.30 and 0.82 for predicting no change", "least_change_taken_as_resolved": "0.45 eV"}}}, "warnings": ["Nothing tests how far the two crystals would react in time, or whether this interface could be grown. Other faces, endings or oxygen contents can give very different values."], "substrate": {"formula": "LiPd", "space_group": "P-6m2", "lattice_lengths_A": [2.76, 2.76, 4.127], "face": "(0001)", "cells_in_the_ending": 1, "outer_planes_before_relaxing": "Li, Pd at 2.1 Å", "on_the_relaxed_bare_face": "each element's outermost atom lies at a depth of 0.0 Å for Li and 2.0 Å for Pd", "bare_work_function_eV": 3.75}, "film": {"formula": "Ir", "space_group": "Fm-3m", "lattice_lengths_A": [3.833, 3.833, 3.833], "face": "(111)", "cells_in_the_ending": 1, "outer_planes_before_relaxing": "Ir, Ir at 2.2 Å", "note": "The lattice lengths are the unstrained crystal's, and the bare levels the strained film's.", "bare_work_function_eV": 5.59}, "fit": "1 cell of Ir(111) on 1 of LiPd(0001), with [01-1] along [11-20], in 6.6 Å² and 12 atoms; the film is strained by +1.8% and +1.8% in the plane and −0.8% along its normal", "values": {"work_of_separation_J_per_m2": 3.79, "shortest_distance_across_A": 2.67, "contact_potential_eV": 1.83}, "standard_errors": {"work_of_separation_J_per_m2": 0.01, "contact_potential_eV": 0.75, "shortest_distance_across_A": 0.04}, "definitions": {"work_of_separation_J_per_m2": "The energy to part the interface into two relaxed slabs, with the film still strained.", "shortest_distance_across_A": "The shortest distance between an atom of the substrate and one of the film.", "contact_potential_eV": "The film's work function less the substrate's, on the bare faces that join.", "standard_errors": "Rough allowances for tied endings, a field in a slab, charge in r²SCAN's bands or a semimetal's gap on the k-mesh. They aren't statistical, and leave out the method's own error."}, "search": ["the learned potential PET-MAD, with D3's dispersion, relaxed 32 placings of 2 pairs of endings, and has a work of separation of 4.14 J/m² for this one", "LiPd ends, before relaxing and in one cell of its face, in Li, Pd at 2.1 Å"], "other_endings": ["in the same DFT with LiPd ending in Pd, Li at 2.1 Å, which ranks 0.06 J/m² behind: contact potential +0.33 eV and work of separation 3.76 J/m², with a bare work function of 5.26 eV for LiPd and Ir–Pd nearest across (its joined cell's furthest atom, of Ir, moved 0.05 Å)", "another pair of endings ties with the first, in this ranking or in the potential's alone, so its values could have come first"], "bonding": "shortest distance across 2.67 Å (Ir–Li, the film's atom first); contacts within 1.17 times their covalent radii and 0.7 Å of both atoms' shortest: Ir–Li 45.5 per nm² at 2.67 Å", "structure": {"cell_A": [[2.76, 0.0, 0.0], [-1.38, 2.39, 0.0], [0.0, 0.0, 38.4]], "symbols": "Pd Li Pd Li Pd Li Ir Ir Ir Ir Ir Ir", "substrate_atoms": 6, "positions_from_the_learned_potential_A": [[0.0, 1.59, 7.61], [1.38, 2.38, 9.59], [0.0, 1.6, 11.67], [-0.0, 0.01, 13.7], [-0.02, 1.6, 15.73], [2.73, 0.01, 17.79], [1.35, 0.82, 30.79], [2.73, 0.02, 28.66], [-0.04, 1.61, 26.47], [1.35, 0.82, 24.25], [2.73, 0.02, 22.08], [-0.03, 1.61, 19.91]], "relaxed_positions_A": [[0.0, 1.59, 7.61], [1.38, 2.38, 9.59], [0.0, 1.6, 11.67], [0.0, 0.0, 13.71], [-0.02, 1.6, 15.74], [2.74, 0.01, 17.83], [1.34, 0.82, 30.85], [2.72, 0.02, 28.71], [-0.04, 1.61, 26.53], [1.34, 0.81, 24.33], [2.74, 0.01, 22.14], [-0.02, 1.6, 19.98]], "largest_force_eV_per_A": 0.017}, "run_times": ["structure search with the learned potential PET-MAD and D3 (12 atoms): 71 s on 16 vCPUs (AMD EPYC).", "r²SCAN+rVV10 relaxation of a slab in our DFT code, 5 runs (6 to 12 atoms): 14 to 51 s each on 16 vCPUs (AMD EPYC, Intel Xeon).", "r²SCAN+rVV10 single point of a slab in our DFT code, 5 runs (6 to 12 atoms): 6 to 31 s each on 16 vCPUs (AMD EPYC)."]}